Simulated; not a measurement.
{"formula": "La2MgPtO6", "space_group": "P2_1/c", "property": "phonon spectrum", "method": {"name": "harmonic phonons by finite displacements in r²SCAN", "program": "The DFT code for the forces and phonopy 4.13 for the interpolation, with our own scripts for the force constants and sums", "known_error": "In our tests of r²SCAN on insulators without moments, the highest optical frequency at Γ, without any longitudinal shift, was typically 1.3% from the measured one (91 crystals) and the entropy at 298 K 1.2% (62), with nine in ten within about 6 and 4%, but one soft polar mode was 30% too low."}, "notes": ["The force constants are from frozen waves at 8 distinct wavevectors, on a superlattice that is at least 11 Å across.", "The LO–TO splitting is from Born charges and ε∞ found by perturbation theory with r²SCAN.", "The optical frequencies at Γ are without the shift of the longitudinal modes.", "The sums over the modes are given whether or not the crystal survives to each temperature, and leave out anharmonicity and thermal expansion.", "An instability between the calculated wavevectors could be missed, as could a weak one to a uniform strain.", "The Debye temperature is that of a Debye spectrum with the same mean frequency, and can lie far from the usual one, which rests on the sound waves.", "The dispersion's lines are in the reciprocal axes of the conventional cell, and run from Γ up to the wave that doubles the primitive cell. A point with * is interpolated, which is least sure for the lowest branches, and can make a real mode imaginary. At ζ = 0 the longitudinal modes have their shift for that direction.", "Wavevectors q are in the reciprocal axes of the conventional cell.", "The values leave out spin–orbit coupling.", "The remaining notes are on the crystal's structure and ground state.", "In our tests on compounds of Rh, Ir, Pd, Pt or Au with oxygen or a halogen, the gap in r²SCAN was typically 30 to 50% narrower than HSE06's, which may itself be too wide."], "structure": {"cell": {"a": 5.589, "b": 5.642, "c": 9.692, "beta": 125.23}, "sites": [["La", "4e", 0.2589, 0.0414, 0.7498], ["Mg", "2a", 0, 0, 0], ["Pt", "2d", 0.5, 0, 0.5], ["O", "4e", 0.1695, 0.0187, 0.2519], ["O", "4e", 0.2567, 0.7087, 0.0443], ["O", "4e", 0.3372, 0.2129, 0.0446]], "relaxed_in": "r²SCAN", "starting_structure": "a calculated one from the Open Quantum Materials Database"}, "values": {"has_imaginary_modes": false, "highest_frequency_cm-1": 682, "optical_frequencies_at_gamma_cm-1": [81, 87, 97, 121, 123, 132, 134, 135, 135, 138, 147, 148, 150, 159, 163, 166, 192, 196, 238, 266, 279, 281, 289, 296, 307, 307, 308, 309, 325, 333, 335, 342, 356, 357, 369, 375, 378, 382, 383, 393, 398, 402, 434, 452, 460, 577, 577, 587, 592, 593, 607, 613, 613, 616, 646, 671, 675], "highest_longitudinal_frequency_at_gamma_cm-1": 676, "frequencies_at_zone_boundary_cm-1": {"q = (0, 0, 1/2)": [59, 59, 61, 61, 108, 108, 111, 111, 126, 126, 130, 130, 142, 142, 146, 146, 182, 182, 186, 186, 213, 213, 270, 270, 291, 291, 302, 302, 307, 307, 311, 311, 338, 338, 348, 348, 366, 366, 373, 373, 384, 384, 400, 400, 442, 442, 459, 459, 577, 577, 591, 591, 612, 612, 614, 614, 665, 665, 674, 674], "q = (1/2, 1/2, 1/2)": [67, 67, 79, 79, 96, 96, 110, 110, 118, 118, 140, 140, 142, 142, 148, 148, 164, 164, 197, 197, 219, 219, 279, 279, 283, 283, 295, 295, 308, 308, 325, 325, 334, 334, 346, 346, 363, 363, 379, 379, 393, 393, 400, 400, 451, 451, 458, 458, 584, 584, 589, 589, 606, 606, 616, 616, 645, 645, 671, 671], "q = (1/2, 1/2, 0)": [71, 71, 79, 79, 99, 99, 102, 102, 123, 123, 127, 127, 150, 150, 154, 154, 170, 170, 195, 195, 212, 212, 269, 269, 287, 287, 299, 299, 313, 313, 318, 318, 340, 340, 344, 344, 359, 359, 377, 377, 389, 389, 399, 399, 450, 450, 462, 462, 576, 576, 591, 591, 599, 599, 628, 628, 660, 660, 668, 668], "q = (1/2, 0, 1/2)": [76, 76, 84, 84, 98, 98, 115, 115, 121, 121, 134, 134, 143, 143, 155, 155, 163, 163, 188, 188, 207, 207, 256, 256, 274, 274, 304, 304, 308, 308, 318, 318, 336, 336, 348, 348, 365, 365, 369, 369, 383, 383, 397, 397, 455, 455, 479, 479, 548, 548, 593, 593, 615, 615, 634, 634, 667, 667, 673, 673], "q = (0, 1/2, 0)": [78, 78, 85, 85, 102, 102, 108, 108, 125, 125, 125, 125, 137, 137, 156, 156, 168, 168, 196, 196, 214, 214, 278, 278, 286, 286, 291, 291, 310, 310, 323, 323, 330, 330, 354, 354, 358, 358, 378, 378, 392, 392, 400, 400, 442, 442, 466, 466, 550, 550, 592, 592, 607, 607, 639, 639, 664, 664, 674, 674], "q = (0, 1/2, 1/2)": [83, 83, 86, 86, 93, 93, 100, 100, 129, 129, 129, 129, 146, 146, 163, 163, 170, 170, 191, 191, 212, 212, 273, 273, 285, 285, 306, 306, 306, 306, 320, 320, 333, 333, 344, 344, 368, 368, 375, 375, 378, 378, 400, 400, 451, 451, 470, 470, 548, 548, 551, 551, 636, 636, 641, 641, 670, 670, 676, 676], "q = (1/2, 0, 0)": [83, 89, 90, 95, 95, 103, 109, 111, 118, 121, 122, 128, 144, 150, 156, 161, 169, 170, 182, 182, 197, 209, 262, 269, 269, 283, 286, 296, 303, 306, 315, 318, 338, 342, 352, 353, 362, 365, 365, 366, 375, 381, 396, 397, 459, 464, 486, 491, 546, 548, 556, 556, 632, 634, 640, 640, 671, 674, 675, 677]}, "dispersion_cm-1": {"(ζ, 0, 0)": {"ζ = 0": [0, 0, 0, 81, 87, 97, 121, 123, 132, 134, 135, 137, 145, 148, 150, 159, 163, 166, 185, 192, 197, 238, 266, 279, 281, 290, 306, 307, 307, 308, 312, 325, 333, 336, 346, 356, 357, 369, 375, 378, 382, 383, 395, 398, 434, 452, 460, 475, 577, 577, 589, 593, 607, 613, 613, 616, 646, 671, 675, 675], "ζ = 1/4*": [41, 54, 84, 85, 90, 95, 117, 117, 122, 133, 135, 140, 143, 144, 147, 154, 164, 167, 185, 185, 206, 218, 261, 265, 277, 288, 298, 304, 306, 311, 321, 323, 331, 332, 343, 350, 360, 368, 369, 377, 385, 390, 390, 394, 447, 456, 467, 482, 559, 560, 572, 579, 623, 626, 627, 628, 659, 671, 674, 678], "ζ = 1/2": [83, 89, 90, 95, 95, 103, 109, 111, 118, 121, 122, 128, 144, 150, 156, 161, 169, 170, 182, 182, 197, 209, 262, 269, 269, 283, 286, 296, 303, 306, 315, 318, 338, 342, 352, 353, 362, 365, 365, 366, 375, 381, 396, 397, 459, 464, 486, 491, 546, 548, 556, 556, 632, 634, 640, 640, 671, 674, 675, 677]}, "(0, ζ, 0)": {"ζ = 0": [0, 0, 0, 81, 87, 97, 123, 126, 132, 134, 135, 138, 142, 147, 148, 159, 163, 165, 185, 192, 197, 238, 266, 279, 281, 289, 296, 307, 307, 309, 311, 331, 335, 338, 342, 356, 369, 375, 378, 382, 383, 393, 398, 402, 426, 434, 452, 469, 577, 587, 592, 593, 605, 613, 613, 616, 646, 670, 671, 675], "ζ = 1/4*": [43, 49, 63, 85, 95, 103, 113, 120, 129, 129, 132, 134, 143, 144, 153, 154, 158, 171, 184, 194, 204, 229, 273, 281, 286, 290, 295, 299, 305, 311, 315, 328, 333, 336, 339, 356, 365, 370, 377, 379, 386, 395, 397, 402, 434, 437, 458, 468, 566, 566, 587, 589, 599, 614, 630, 634, 651, 669, 672, 676], "ζ = 1/2": [78, 78, 85, 85, 102, 102, 108, 108, 125, 125, 125, 125, 137, 137, 156, 156, 168, 168, 196, 196, 214, 214, 278, 278, 286, 286, 291, 291, 310, 310, 323, 323, 330, 330, 354, 354, 358, 358, 378, 378, 392, 392, 400, 400, 442, 442, 466, 466, 550, 550, 592, 592, 607, 607, 639, 639, 664, 664, 674, 674]}, "(0, 0, ζ)": {"ζ = 0": [0, 0, 0, 81, 87, 97, 121, 124, 132, 134, 135, 135, 145, 148, 150, 159, 163, 166, 186, 192, 197, 238, 266, 279, 281, 293, 297, 307, 307, 308, 319, 325, 333, 342, 343, 356, 357, 369, 375, 378, 382, 383, 398, 402, 434, 452, 460, 460, 577, 577, 592, 593, 607, 613, 613, 616, 646, 671, 672, 675], "ζ = 1/4*": [30, 32, 61, 79, 81, 97, 120, 121, 128, 130, 134, 138, 142, 146, 148, 150, 171, 175, 186, 191, 200, 231, 264, 276, 285, 295, 299, 300, 305, 314, 314, 319, 336, 340, 345, 353, 360, 370, 373, 377, 382, 384, 399, 401, 436, 449, 459, 460, 577, 577, 591, 592, 609, 613, 613, 616, 653, 671, 672, 675], "ζ = 1/2": [59, 59, 61, 61, 108, 108, 111, 111, 126, 126, 130, 130, 142, 142, 146, 146, 182, 182, 186, 186, 213, 213, 270, 270, 291, 291, 302, 302, 307, 307, 311, 311, 338, 338, 348, 348, 366, 366, 373, 373, 384, 384, 400, 400, 442, 442, 459, 459, 577, 577, 591, 591, 612, 612, 614, 614, 665, 665, 674, 674]}}, "density_of_states": {"bin_width_cm-1": 40, "percent_of_modes": [0, 4, 10, 13, 7, 3, 4, 11, 9, 12, 1, 6, 0, 2, 5, 6, 7, 0]}, "mean_frequency_cm-1": 327, "mean_frequency_by_element_cm-1": {"La": 130, "Mg": 344, "Pt": 199, "O": 411}, "debye_temperature_of_the_mean_frequency_K": 627, "widest_gap_cm-1": 55, "branch_groups": [{"branches": 22, "range_cm-1": [0, 238], "kinetic_energy_percent": {"La": 51, "O": 26, "Pt": 22}}, {"branches": 22, "range_cm-1": [255, 404], "kinetic_energy_percent": {"O": 71, "Mg": 23}}, {"branches": 4, "range_cm-1": [426, 491], "kinetic_energy_percent": {"O": 88}}, {"branches": 12, "range_cm-1": [546, 682], "kinetic_energy_percent": {"O": 94}}], "zero_point_energy_meV_per_atom": 60.8, "vibrational_free_energy_meV_per_atom": {"50 K": 61, "100 K": 59, "200 K": 48, "298 K": 30, "600 K": -62, "1000 K": -241}, "vibrational_entropy_J_per_K_mol_atoms": {"50 K": 1.5, "100 K": 5.6, "200 K": 14.1, "298 K": 21.3, "600 K": 36.6, "1000 K": 48.8}, "isochoric_heat_capacity_J_per_K_mol_atoms": {"50 K": 3.4, "100 K": 8.7, "200 K": 16.1, "298 K": 19.8, "600 K": 23.4, "1000 K": 24.4}, "isochoric_specific_heat_at_298_K_J_per_g_K": 0.334, "mean_on_site_force_constant_N_per_m": {"La": 178, "Mg": 179, "Pt": 680, "O": 185}, "rms_displacement_along_one_axis_at_298_K_Å": {"La": 0.073, "Mg": 0.07, "Pt": 0.052, "O": 0.084}, "rms_displacement_along_one_axis_at_0_K_Å": {"La": 0.033, "Mg": 0.047, "Pt": 0.025, "O": 0.057}, "rms_displacement_by_axis_at_298_K_Å": {"La": {"a": 0.074, "b": 0.074, "c": 0.074}, "Mg": {"a": 0.07, "b": 0.07, "c": 0.071}, "Pt": {"a": 0.053, "b": 0.052, "c": 0.053}, "O": {"a": 0.082, "b": 0.086, "c": 0.084}}}, "ground_state": {"method": "r²SCAN", "program": "dft", "energy_above_hull_meV_per_atom": 0, "magnetic_order": "none"}, "notes_on_the_results": {"notes": ["The zone's boundary is listed only where a wave doubles the cell. The softest mode there has 57% of its kinetic energy on La, 26% on Pt and 14% on O, and moves the atoms mostly along a. La moves furthest."]}, "run_times": {"this_property": ["r²SCAN single point (20 atoms, 64 k-points): 22 s on 4 vCPUs (AMD EPYC).", "r²SCAN single point, 144 runs: from 12 s (20 atoms, 64 k-points) to 57 s (40 atoms, 32 k-points) on 16 vCPUs, summing to 65 min.", "r²SCAN DFPT permittivity and Born charges with their ground state (20 atoms, 75 k-points, further k-points of its own for the field's response): 23 s on 16 vCPUs (AMD EPYC).", "phonopy, phonon spectrum and thermal properties from given force constants (20 atoms): 6 s on 4 vCPUs (AMD EPYC).", "phonopy, phonon density of states from given force constants (20 atoms): 4 s on 4 vCPUs (AMD EPYC).", "phonopy, phonon dispersion from given force constants (20 atoms): 2 s on 4 vCPUs (AMD EPYC).", "Together these used 17 vCPU-hours."]}}